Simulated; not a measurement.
{"formula": "Ba2Pt3InGa4", "space_group": "P-4m2", "property": "optical response and colour of a metal", "method": {"name": "r²SCAN", "program": "dft", "known_error": "In our tests on 21 metals, its reflectance near 633 nm missed the measured one by 4 percentage points in the median, but by 19 to 28 in copper, TiN and AuAl₂, and in an earlier test by 38 in VN."}, "notes": ["The spectrum is that of independent particles, without local fields or spin–orbit coupling. The free electrons' damping isn't calculated, but taken as 0.1 eV. The transitions between bands are smeared by 0.1 eV, and their lifetimes, which would smooth peaks and dips, are left out.", "A reflectance is a flat surface's at normal incidence, and the colour is that of its mirror reflection in daylight. They and ε are means over polarisations. The film is free-standing and has that mean ε, and the sunlight is AM1.5G. The sphere is far smaller than the wavelength, and a value for a range is a mean over photon energy.", "The lowest plasmon is taken as the first energy at which ε₁ rises through zero with an ε₂ under 2, or under 5 if that zero is sharp. The strongest peak of energy loss can lie far higher. Over 8 eV ε₁ often grazes zero, so the plasmon can be many eV wide, and another zero could have counted. Its energy hasn't been tested against measurement."], "structure": {"cell": {"a": 4.501, "c": 10.846}, "sites": [["Ba", "2g", 0, 0.5, 0.2571], ["Pt", "1a", 0, 0, 0], ["Pt", "2g", 0, 0.5, 0.6173], ["In", "1b", 0.5, 0.5, 0], ["Ga", "1c", 0.5, 0.5, 0.5], ["Ga", "1d", 0, 0, 0.5], ["Ga", "2g", 0, 0.5, 0.8592]], "relaxed_in": "r²SCAN", "starting_structure": "a calculated one from the Alexandria database"}, "values": {"unscreened_plasma_energy_of_free_electrons_eV": 4.13, "least_unscreened_plasma_energy_over_polarisations_eV": 2.69, "polarisation_of_plasmon_and_onset": "across c", "lowest_plasmon_eV": 11.84, "interband_onset_eV": null, "reflectance_percent": {"450 nm": 48, "550 nm": 61, "633 nm": 58, "650 nm": 60}, "permittivity_at_633_nm": {"ε1": -5.7, "ε2": 16}, "interband_ε2": {"0.5 eV": 61, "0.75 eV": 44, "1 eV": 33, "1.25 eV": 27, "1.5 eV": 23, "2 eV": 16, "3 eV": 8.5, "5 eV": 6.1}, "plasmonic_quality_−ε1/ε2_at_633_nm": 0.36, "colour_CIELAB": {"L*": 81, "a*": -6, "b*": 10, "C*": 11}, "sunlight_absorbed_by_an_opaque_piece_percent": 38, "daylight_through_a_10_nm_film_percent": 28, "width_of_hyperbolic_range_eV": 0.0, "absorption_of_a_small_sphere_in_water_um2_per_um3": {"400 to 700 nm": 23, "700 to 1350 nm": 5.5}, "mean_interband_ε2_from_800_to_2500_nm": 34}, "ground_state": {"method": "r²SCAN", "program": "dft", "energy_above_hull_meV_per_atom": 62, "magnetic_order": "none"}, "notes_on_the_results": {"notes": ["The free electrons' plasma energy is 4.13 eV (4.7 across c and 2.7 along c). The plasmon is given for light polarised across c, where the crystal conducts best. With the transitions between bands, the lowest plasmon lies at 11.84 eV, where that polarisation's ε₁ rises through zero and ε₂, with the free electrons' part, is 1.1.", "For light polarised across c, the ε₂ of the transitions between bands is already over 1 at 0.3 eV, the lowest energy that is looked at, so no onset is given. A clear window, in which it stays under 1 just above the plasmon, is looked for only where the plasmon lies under 5 eV.", "At 633 nm, by axis, ε is −3.5 + 16i across c and −10 + 15i along c. Depending on the polarisation, it reflects 55% across c and 65% along c, a contrast of 10 points.", "The absorption of a small sphere of it in water has no strong, clear peak between 0.5 and 5 eV, but rises to 77 μm² per μm³ by 5 eV. The sphere's plasmon needs ε₁ near −3.5 and a small ε₂.", "From 2.78 eV to 4.11 eV, ε₁ is negative for one polarisation and positive for another. But to count as hyperbolic it has to be larger in size than ε₂ in both, and no such range is 0.05 eV wide. Within that stretch it comes nearest at 3.83 eV, where ε is −1.5 + 6.6i across c and 1.9 + 8.7i along c."]}, "run_times": {"this_property": ["r²SCAN single point with independent-particle optics (10 atoms, 256 k-points, 128-point k-mesh for the optics, 162 bands, k·p interpolation between the k-points): 1.8 min on 4 vCPUs (AMD EPYC)."]}}